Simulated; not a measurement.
{"formula": "ZnGeP2", "space_group": "I-42d", "property": "how the gap and the moments change with volume and pressure", "method": {"name": "a calculation under pressure, starting from the crystal as relaxed in LDA", "program": "our DFT code", "run_in": "LDA", "as_run": ["Our DFT code calculated the response to pressure, in LDA."], "in_general": "The crystal is held at 2% less and more volume, or 1% if its gap is narrow, with its shape and atoms relaxed, in the ground state's own method and magnetic order. The gap is that method's own, and not a hybrid's. No slope counts where the two sides differ widely, as when another band edge or spin state takes over. Our DFT code or VASP gives each cell's forces, stress, moments and levels. Our DFT code relaxes the atoms, and our own scripts do so for VASP, whose stress they correct for its cutoff. They also choose the cells and take differences."}, "notes": ["Our DFT code calculated the response to pressure, in LDA."], "values": {"gap's_slope_with_the_logarithm_of_the_volume_in_eV": 1.44, "gap's_slope_with_pressure_in_meV_per_GPa": -16.2, "least_direct_gap's_slope_with_the_logarithm_of_the_volume_in_eV": 2.08, "growth_of_the_moments_for_1%_more_volume_in_%": null, "bulk_modulus_under_hydrostatic_pressure_in_GPa": 89}, "structure": {"cell": {"a": 5.373, "c": 10.626}, "sites": [["Zn", "4a", 0, 0, 0], ["Ge", "4b", 0, 0, 0.5], ["P", "8d", 0.2504, 0.25, 0.125]], "relaxed_in": "LDA", "starting_structure": "a measured one from the Crystallography Open Database"}, "notes_on_the_results": {"notes": ["Under pressure: with 2% less and more volume (steps of 0.02 in ln V), and the shape and atoms relaxed, the pressure changes by +1.86 and −1.70 GPa, which is a bulk modulus of 89.1 GPa. Each 1% of volume changes a by 0.34% and c by 0.32%.", "The LDA gap changes by −30 meV when squeezed and by +28 meV when stretched, so dE/d ln V is 1.44 eV and dE/dP is −16.2 meV per GPa.", "The least direct gap changes by −42 meV when squeezed and by +41 meV when stretched, so its dE/d ln V is 2.08 eV and its dE/dP is −23.4 meV per GPa."]}, "run_times": {"this_calculation": ["Our DFT code, LDA relaxation in a fixed cell, 5 runs (8 atoms, 245 k-points): from 6 s (1 step) to 32 s (3 steps) on 4 vCPUs (Intel Xeon), summing to 1.7 min.", "Our DFT code, LDA single point with band energies, 3 runs (8 atoms, bands at 42 k-points): from 9 s (75 k-points) to 10 s (147 k-points) on 4 vCPUs (Intel Xeon), summing to 28 s.", "Together these used 8.7 vCPU-minutes."]}}